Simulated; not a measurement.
{"formula": "KNaSnF6", "space_group": "P312", "property": "refractive index and optical absorption", "method": {"name": "r²SCAN by independent particles, moved to HSE06's gap, without excitons, local fields, phonons or spin–orbit coupling", "program": "dft", "known_error": "In our tests on 54 crystals with direct gaps over 1.2 eV, it missed the refractive index measured below the gap by 3% on average, while Abbe numbers were about a quarter too high, and absorption near the edge was often only half the measured."}, "notes": ["The onsets rest on HSE06's gap, which is too narrow in such halides, and leave out excitons, which lower a real edge and so take back part of that error. In our tests on five, that gap lay from 1.5 eV under the measured edge of absorption to 0.3 above it.", "The remaining notes are on the crystal's structure and ground state.", "The gap of a halide in r²SCAN is typically 25 to 35% too narrow, by our tests."], "values": {"refractive_index_at_long_wavelengths": 1.35, "electronic_permittivity": 1.83, "refractive_index_at_589_nm": 1.36, "refractive_index_at_589_nm_by_polarisation": {"across c": 1.36, "along c": 1.35}, "birefringence_at_long_wavelengths": 0.008, "birefringence_at_589_nm": 0.008, "abbe_number": 92, "onset_of_direct_absorption_at_1_per_μm_eV": 8.26, "onset_above_band_gap_eV": 0.31, "onset_of_direct_absorption_at_10_per_μm_eV": 8.58, "direct_absorption_at_589_nm_per_μm": 0, "efficiency_of_an_ideal_solar_cell_0.5_μm_thick_by_direct_absorption_percent": 0.0}, "structure": {"cell": {"a": 5.753, "c": 5.416}, "sites": [["K", "1a", 0, 0, 0], ["Na", "1d", "1/3", "2/3", 0.5], ["Sn", "1f", "2/3", "1/3", 0.5], ["F", "6l", 0.39, 0.041, 0.7041]], "relaxed_in": "r²SCAN", "starting_structure": "a calculated one from the Alexandria database"}, "ground_state": {"method": "r²SCAN", "program": "dft", "energy_above_hull_meV_per_atom": 17, "magnetic_order": "none"}, "notes_on_the_results": {"notes": ["Every transition is moved up by 1.43 eV, which makes the least direct gap 8.02 eV, as in HSE06. The band gap in HSE06 is 7.95 eV, and without phonons nothing is absorbed between the two.", "The transition across r²SCAN's least direct gap, at Γ, is forbidden or nearly so: its Kane energy 2|p|²/m is under 0.01 eV. The first transition at that point whose mean Kane energy is 1 eV or more lies 0.23 eV higher.", "Some polarisation reaches 1 per μm at 8.23 eV, and at 8.35 eV all of them do, a spread of 0.12 eV. By axis, it is first reached at 8.35 eV across c and 8.23 eV along c.", "Up to 15 eV, the mean ε₂, smoothed by 0.1 eV, has peaks of 1.3 at 9.6 eV, 1.9 at 11.5 eV and 1.4 at 14.1 eV.", "The remaining notes are on the crystal's structure and ground state.", "The crystal lies 17 meV per atom above another structure of this formula, a measured one (COD 1534502) in space group Pna2_1."]}, "run_times": {"this_property": ["HSE06 single point (9 atoms, 4×4×4 k-mesh): 30 s on 16 vCPUs (Intel Xeon).", "r²SCAN single point with independent-particle optics (9 atoms, 5×5×5 k-mesh, 74 bands, k·p interpolation between the k-points): 37 s on 4 vCPUs (Intel Xeon).", "r²SCAN single point with independent-particle optics (9 atoms, 5×5×5 k-mesh, 1 k-point for the optics, 24 empty bands): 14 s on 4 vCPUs (Intel Xeon).", "Together these used 11 vCPU-minutes."]}}